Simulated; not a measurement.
{"formula": "Sr2MnHfO6", "space_group": "C2/m", "property": "relaxed structure and formation energy", "method": {"name": "r²SCAN+U (U = 1.7 eV on Mn)", "program": "dft", "known_error": "On oxides and halides with a U in our tests, it missed measured formation enthalpies by 0.03 eV per atom and volumes by 1% on average. Its competing phases and elements may have used any of our builds. Put on one zero, their energies agreed within 0.13 meV per atom in nine of ten, but about one magnetic run in fifty ended in another state."}, "notes": ["A learned potential took the relaxation's first steps, and DFT finished it. No distortion of lower symmetry was looked for, except any that an order of spins or orbitals brings, so the crystal may be unstable against one.", "The values with spin–orbit coupling rest on a further run, with no atom moved and the spins started along c. All the others leave it out.", "The hull is built from a list of measured and predicted phases of these elements, in the same method. Most of those were relaxed by a learned potential and then loosely by DFT, which in a few left the potential's cell as it was.", "The energies of the metals with a U, and of O₂, F₂ and Cl₂, each have a shift that is fitted to measured formation enthalpies.", "A label such as O1 counts that element's sites, in the structure's order.", "The formation energy is relative to fcc Sr (ferromagnetic in r²SCAN, unlike the real metal; the moments lower that metal by about 8 meV per Sr atom), Mn's fitted energy, hcp Hf and O₂'s fitted energy.", "Its gap is called direct or indirect in the zone of the magnetic cell, which is twice as large as the crystal's primitive cell and folds its bands.", "In our tests on oxides, the gap in r²SCAN with a U missed measured ones by 0.5 eV on average, and was about as often too wide as too narrow.", "r²SCAN+U can choose the wrong magnetic order, or give one to a crystal that really has none."], "caution": "Some of these results are doubtful; see the notes after them.", "values": {"formation_energy_eV_per_atom": -3.147, "energy_above_hull_meV_per_atom": 0, "band_gap_eV": 2.33, "gap_is_direct": true, "least_direct_gap_eV": 2.33, "density_g_per_cm3": 6.83, "volume_Å3_per_atom": 12.27, "magnetic_order": "antiferromagnetic", "kind_of_order_is_decided_in_this_method": true, "net_moment_μB_per_formula_unit": 0.0, "formation_energy_with_spin_orbit_eV_per_atom": -3.147, "band_gap_with_spin_orbit_eV": 2.32, "dimensions_of_bonding": 3, "is_polar": false, "nearest_neighbours_Å": {"Mn–O": 1.9, "Hf–O": 2.06, "Sr–O": 2.6}, "neighbours": {"Sr": "12 O at 2.60 to 2.99 Å [SrO₁₂ cuboctahedron]", "Mn": "6 O at 1.90 Å [MnO₆ octahedron]", "Hf": "6 O at 2.06 Å [HfO₆ octahedron]", "O1": "1 Mn at 1.90 Å, 1 Hf at 2.06 Å (Mn–O–Hf 168°) and 4 Sr (1 at 2.60, 2 at 2.79 and 1 at 2.99 Å)", "O2": "1 Mn at 1.90 Å, 1 Hf at 2.06 Å (Mn–O–Hf 172°) and 4 Sr at 2.68 to 2.90 Å"}, "shortest_distances_of_other_pairs_Å": {"Sr–Mn": 3.41, "Sr–Hf": 3.41, "Sr–Sr": 3.93, "Mn–Hf": 3.94}, "lowest_mixture_of_other_formulas": [{"formula": "SrHfO3", "space_group": "Pnma", "share_of_atoms": 0.5, "formation_energy_eV_per_atom": -3.741, "structure_is_from": "the Materials Project"}, {"formula": "SrMnO3", "space_group": "C222_1", "share_of_atoms": 0.5, "formation_energy_eV_per_atom": -2.551, "structure_is_from": "the Materials Project"}], "energy_above_that_mixture_meV_per_atom": -2}, "structure": {"cell": {"a": 9.652, "b": 5.572, "c": 5.593, "beta": 125.35}, "sites": [["Sr", "4i", 0.2505, 0, 0.7516], ["Mn", "2a", 0, 0, 0], ["Hf", "2d", 0, 0.5, 0.5], ["O", "4i", 0.2402, 0, 0.2764], ["O", "8j", 0.0186, 0.2406, 0.7786]], "relaxed_in": "r²SCAN+U (U = 1.7 eV on Mn)", "before_relaxation": {"source": "a calculated one from the Alexandria database", "space_group": "C2/m", "cell": {"a": 9.749, "b": 5.626, "c": 5.651, "beta": 125.35}, "sites": [["Sr", "4i", 0.2506, 0, 0.7523], ["Mn", "2a", 0, 0, 0], ["Hf", "2d", 0, 0.5, 0.5], ["O", "4i", 0.2417, 0, 0.2843], ["O", "8j", 0.022, 0.2421, 0.7807]]}}, "notes_on_the_results": {"notes": ["Through its 12 O, Sr shares faces with 6 Sr, 4 Mn and 4 Hf, and corners with 12 Sr. Through its 6 O, Mn shares faces with 8 Sr, and corners with 6 Hf. Through its 6 O, Hf shares faces with 8 Sr, and corners with 6 Mn.", "Another structure of this formula, one built by analogy with a form of Sr₂MnMoO₆, in space group I4/m, is level with the crystal, and has nearly the same volume.", "In rougher runs, whose k-points may differ, another magnetic order lies only 0.4 meV per Mn above the one that is given, and has a gap in r²SCAN+U that is about 0.4 eV wider.", "Occupations of the d shells' natural orbitals, out of 1 for each spin, with U = 1.7 eV on Mn: Mn, majority 0.99 × 3, 0.47, 0.46 and minority 0.32 × 2, 0.14 × 2, 0.13."]}, "run_times": {"relaxation_and_ground_state": ["The learned potential PET-OMat, first guess at the structure, which DFT may not use (10 atoms): 11 s on 4 vCPUs (AMD EPYC).", "r²SCAN+U single point, 7 runs: from 10 s (10 atoms, 4×4×4 k-mesh, light settings) to 17 s (20 atoms, 32 k-points, spin-polarised, light settings) on 4 vCPUs (AMD EPYC), summing to 93 s.", "r²SCAN+U single point, 6 runs (spin-polarised): from 8 s (20 atoms, 32 k-points, light settings) to 25 s (20 atoms, 192 k-points) on 16 vCPUs (AMD EPYC), summing to 77 s.", "r²SCAN+U relaxation (10 atoms, 4×4×4 k-mesh, spin-polarised, 5 steps): 9 s on 16 vCPUs (AMD EPYC).", "r²SCAN+U single point with band energies, 3 runs (20 atoms, spin-polarised): from 12 s (24 k-points, bands at 12 k-points) to 1.7 min (192 k-points, bands at 146 k-points) on 16 vCPUs (AMD EPYC), summing to 2.6 min.", "r²SCAN+U+SOC single point with band energies (20 atoms, 24 k-points, bands at 12 k-points): 33 s on 16 vCPUs (AMD EPYC).", "Together these used 81 vCPU-minutes."]}}